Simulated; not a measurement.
{"formula": "Fe6OF11", "space_group": "Amm2", "property": "refractive index and optical absorption", "method": {"name": "r²SCAN+U by independent particles, moved to HSE06's gap, without excitons, local fields, phonons or spin–orbit coupling", "program": "dft", "known_error": "We have no test on magnets, and in our tests on 54 other crystals with direct gaps over 1.2 eV, it missed the refractive index measured below the gap by 3% on average."}, "notes": ["In a magnet one shift for all transitions is crude, and those within an ion's own shell, which colour many such crystals, are missing.", "The onsets share the error of HSE06's gap. In our tests on 44 magnetic insulators of 3d metals, HSE06 missed the measured gap, mostly an edge of absorption, by 0.7 eV on average, and was usually too wide.", "Coordinates of k are in the reciprocal axes of the conventional cell.", "The remaining notes are on the crystal's structure and ground state.", "In our tests on five chlorides and bromides, the gap in r²SCAN with a U was up to 1.5 eV too narrow. We have tested no fluoride, whose gap may be several eV too narrow.", "r²SCAN+U can choose the wrong magnetic order, or give one to a crystal that really has none."], "caution": "Some of these results are doubtful; see the notes after them.", "structure": {"cell": {"a": 3.219, "b": 20.153, "c": 6.649}, "sites": [["Fe", "2a", 0, 0, 0], ["Fe", "2b", 0.5, 0, 0.4579], ["Fe", "4d", 0, 0.1659, 0.4931], ["Fe", "4e", 0.5, 0.1668, 0.9916], ["O", "2a", 0, 0, 0.2966], ["F", "2a", 0, 0, 0.6835], ["F", "4d", 0, 0.1657, 0.1951], ["F", "4d", 0, 0.1688, 0.7903], ["F", "4e", 0.5, 0.0681, 0.9803], ["F", "4e", 0.5, 0.0973, 0.5005], ["F", "4e", 0.5, 0.2336, 0.4924]], "relaxed_in": "r²SCAN+U (U = 2.5 eV on Fe)", "starting_structure": "a calculated one from the Materials Project"}, "values": {"refractive_index_at_long_wavelengths": 1.65, "electronic_permittivity": 2.73, "refractive_index_at_589_nm": 1.71, "refractive_index_at_589_nm_by_polarisation": {"along a": 1.79, "along b": 1.64, "along c": 1.7}, "birefringence_at_long_wavelengths": 0.099, "birefringence_at_589_nm": 0.147, "abbe_number": null, "onset_of_direct_absorption_at_1_per_μm_eV": 2.75, "onset_above_band_gap_eV": 1.48, "onset_of_direct_absorption_at_10_per_μm_eV": 3.42, "direct_absorption_at_589_nm_per_μm": 0.038, "efficiency_of_an_ideal_solar_cell_0.5_μm_thick_by_direct_absorption_percent": 3.9}, "ground_state": {"method": "r²SCAN+U", "program": "dft", "energy_above_hull_meV_per_atom": 16, "magnetic_order": "ferrimagnetic"}, "notes_on_the_results": {"notes": ["Every transition is moved up by 0.54 eV, which makes the least direct gap 1.47 eV, as in HSE06. The band gap in HSE06 is 1.27 eV, and without phonons nothing is absorbed between the two. The calculated cell is nearly 3 copies of a smaller one, whose bands it folds together, so the least direct gap here may be an indirect gap of that smaller cell.", "The transition across r²SCAN+U's least direct gap, at the zone-boundary point k = (0.5, 0.5, 0.5) in this cell's folded zone, is forbidden or nearly so: its Kane energy 2|p|²/m is under 0.01 eV. No transition at that point up to 3.0 eV higher has a mean Kane energy of 1 eV.", "Direct absorption that is under 1 per μm, but can still matter in a thick piece, begins at the least direct gap of 1.47 eV.", "Some polarisation reaches 1 per μm at 2.73 eV, and at 3.46 eV all of them do, a spread of 0.73 eV. By axis, it is first reached at 2.73 eV along a, 3.46 eV along b and 2.77 eV along c.", "Up to 8 eV, the mean ε₂, smoothed by 0.1 eV, has 6 peaks, of which the lowest in energy and the most prominent are 0.51 at 2.9 eV, 0.95 at 3.5 eV, 0.57 at 5.2 eV and 1.2 at 7.0 eV.", "Light of 589 nm lies above the direct gap, so the index there is the real part of a complex one, which we haven't tested and which can change fast with the wavelength. The mean index rises by 0.0661 from 656 to 486 nm, for an Abbe number of 10.8, which doesn't count, since the crystal absorbs at or near those wavelengths.", "Sunlight (AM1.5G) offers 36.9 mA/cm² above the band gap of 1.27 eV, of which a film 500 nm thick on a mirror, with no reflection at its front, absorbs 4.6 by direct transitions. With only the radiative loss of a perfect absorber with that gap, a film's efficiency would be 3.9%."]}, "run_times": {"this_property": ["HSE06 single point with band energies (18 atoms, 49 k-points, bands at 5 k-points, spin-polarised): 54 s on 16 vCPUs (AMD EPYC).", "r²SCAN+U single point with independent-particle optics (18 atoms, 168 k-points, 84-point k-mesh for the optics, 170 bands, k·p interpolation between the k-points, spin-polarised): 64 s on 16 vCPUs (AMD EPYC).", "r²SCAN+U single point with independent-particle optics (18 atoms, 168 k-points, 1 k-point for the optics, 53 empty bands, spin-polarised): 1.7 min on 16 vCPUs (AMD EPYC).", "Together these used 58 vCPU-minutes."]}}